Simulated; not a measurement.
{"formula": "SrNb2V2O11", "space_group": "Cm", "property": "spontaneous polarisation and its reversal", "method": {"name": "r²SCAN, by the Berry phase along a path from a relaxed non-polar structure, at 0 K", "program": "The DFT code, with our own scripts for that structure, the path, the branch and the barrier", "known_error": "In our tests on 22 ferroelectric phases, the polarisation at 0 K was typically 28% from the one measured at finite temperature and usually too high, by half or more in all five with barriers under 5 meV per atom. At worst it was 6.6 times the measured one in SrBi₂Ta₂O₉ and 3.5 times in Sn₂P₂S₆, or 1.9 and 2.3 times other published values, which we took up only after seeing those misses. No measurement tests the barrier or the field."}, "notes": ["The polarisation is the change from the reference, a non-polar structure halfway to the reversed crystal, on the one branch that the Berry phase follows over 6 points of a path from there to the crystal, which are interpolated and not relaxed. It is the charge that this route carries, and one that moves other atoms, or turns whole molecules, can give another size or the opposite sign.", "The components add as vectors along the cell's oblique axes, and so aren't projections.", "The reference was relaxed with its symmetry held, and is given with its own axes, origin and order of sites.", "The shifts of the crystal's sites run from the reference to the crystal, and are measured from the mean of the O atoms.", "The reference is the top of the path. Another route could be easier.", "The ideal field comes from the path's steepest slope of the energy against the polarisation, with the whole crystal turning over at once. Real crystals switch at far lower fields, by moving the walls between domains, if they don't break down first.", "The remaining notes are on the crystal's structure and ground state.", "In our tests on thirteen oxides of pentavalent V, the gap in r²SCAN was from 13% narrower than the measured one to 30% wider, and more often wider."], "structure": {"cell": {"a": 9.524, "b": 5.552, "c": 9.503, "beta": 109.21}, "sites": [["Sr", "2a", 0, 0, 0], ["Nb", "2a", 0.0863, 0, 0.3896], ["Nb", "2a", 0.827, 0, 0.6116], ["V", "2a", 0.366, 0, 0.1851], ["V", "2a", 0.5735, 0, 0.8156], ["O", "2a", 0.2328, 0, 0.2717], ["O", "2a", 0.2718, 0, 1.0065], ["O", "2a", 0.5984, 0, -0.0058], ["O", "2a", 0.7466, 0, 0.7897], ["O", "2a", 0.9266, 0, 0.4685], ["O", "4b", 0.1918, 0.2505, 0.5165], ["O", "4b", 0.4746, 0.2593, 0.2262], ["O", "4b", 0.4743, 0.2592, 0.7444]], "relaxed_in": "r²SCAN", "starting_structure": "a calculated one from the Open Quantum Materials Database"}, "values": {"spontaneous_polarisation_μC_per_cm2": 6.6, "switching_barrier_upper_bound_meV_per_atom": 6.6, "polar_well_depth_upper_bound_meV_per_atom": 6.6, "ideal_switching_field_upper_bound_MV_per_cm": 16.6, "its_components_along_the_axes_μC_per_cm2": {"a": 6.8, "c": 0.5}, "quanta_between_branches_μC_per_cm2": {"a": 64.3, "c": 64.2}, "shifts_along_the_polarisation_Å": {"Sr": 0.38, "Nb1": -0.03, "Nb2": -0.03, "V1": 0.11, "V2": 0.08, "O1": 0.23, "O2": -0.22, "O3": -0.25, "O4": 0.19, "O5": -0.24, "O6": -0.21, "O7": 0.18, "O8": 0.17}, "reference_band_gap_eV": 2.62, "reference_energy_above_the_crystal_meV_per_atom": 6.6, "reference_structure": {"space_group": "R-3m", "cell": {"a": 5.548, "c": 26.994}, "sites": [["Sr", "3a", 0, 0, 0], ["Nb", "6c", 0, 0, 0.1289], ["V", "6c", 0, 0, 0.3929], ["O", "6c", 0, 0, 0.3325], ["O", "9d", 0.5, 0, 0.5], ["O", "18h", 0.1608, 0.8392, 0.0787]]}}, "ground_state": {"method": "r²SCAN", "program": "dft", "energy_above_hull_meV_per_atom": 0, "magnetic_order": "none"}, "notes_on_the_results": {"notes": ["The path has a gap at every point that was calculated."]}, "run_times": {"this_property": ["r²SCAN relaxation (16 atoms, 32 k-points, 10 steps): 1.8 min on 4 vCPUs (Intel Xeon).", "r²SCAN single point (16 atoms, 196 k-points): 11 s on 4 vCPUs (AMD EPYC).", "r²SCAN single point with band energies, 2 runs (16 atoms, 32 k-points): 11 s (bands at 6 k-points) and 17 s (bands at 35 k-points) on 4 vCPUs (Intel Xeon).", "r²SCAN single point with Berry-phase polarisation, 6 runs (16 atoms, 5×5×5 k-mesh): 21 s to 1.9 min each on 4 vCPUs, summing to 5.7 min.", "Together these used 32 vCPU-minutes."]}}